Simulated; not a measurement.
{"formula": "BaCu6Sn2", "space_group": "P4/mmm", "property": "Mössbauer parameters", "of": {"nucleus": "119Sn"}, "method": {"name": "r²SCAN", "program": "dft", "known_error": "In our tests its isomer shifts missed 27 measured ones by 0.12 mm/s on average, and its splittings were typically a quarter off, and too large for tin(II)."}, "notes": ["The parameters are for atoms at rest. Velocities are for the γ ray of 23.87 keV. The splitting has the sign of eQVzz, for the excited level's tabulated quadrupole moment Q of −132 mb (Stone, IAEA, INDC(NDS)-0833, 2021).", "The isomer shift is against CaSnO₃ or SnO₂, from the density at the nucleus by a straight line that is fitted to the measured shifts of 27 sites. How well it ranks similar crystals hasn't been tested.", "Spin–orbit coupling is left out, which can move the gradients at and beside Sn. In our tests it moved some heavy elements' by next to nothing, and Bi's in Bi₂Se₃ by over half."], "values": {"sites": {"Sn": {"isomer_shift_mm_per_s": 1.94, "quadrupole_splitting_mm_per_s": -0.93, "Vzz_1e21_V_per_m2": 11.2, "asymmetry": 0, "Vzz_axis": "along c (towards a neighbouring Cu)"}}}, "structure": {"cell": {"a": 4.41, "c": 8.554}, "sites": [["Ba", "1a", 0, 0, 0], ["Cu", "1b", 0, 0, 0.5], ["Cu", "1d", 0.5, 0.5, 0.5], ["Cu", "4i", 0, 0.5, 0.3536], ["Sn", "2h", 0.5, 0.5, 0.1875]], "relaxed_in": "r²SCAN", "starting_structure": "a guess, made by putting other elements into a known structure and scaling its cell"}, "ground_state": {"method": "r²SCAN", "program": "dft", "energy_above_hull_meV_per_atom": 134, "magnetic_order": "none"}, "notes_on_the_results": {"notes": ["By Löwdin's projections, Sn's valence shell holds 1.45 s and 3.16 p electrons, of which the p orbital along the axis of Vzz holds 0.93 electrons, and the two across it 1.11 each on average. These counts move charge from anions to cations, so they compare only between sites with like neighbours, and to about 0.03 electron. In our tests an imbalance of under 0.2 electron followed the gradient poorly. In a few test crystals an s electron was worth about +3.6 mm/s of shift, and a p electron −0.4."]}, "run_times": {"this_property": ["r²SCAN single point with electric field gradients (9 atoms, 2,366 k-points): 19 s on 16 vCPUs (AMD EPYC).", "r²SCAN single point with electric field gradients (9 atoms, 1,152 k-points): 43 s on 4 vCPUs (AMD EPYC).", "r²SCAN single point (9 atoms, 512 k-points): 27 s on 4 vCPUs (AMD EPYC).", "Together these used 9.7 vCPU-minutes."]}}